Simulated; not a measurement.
{"formula": "Ra2SrPuO6", "space_group": "P2_1/c", "property": "orbital make-up of the electronic states", "method": {"name": "r²SCAN+U (U = 1 eV on Pu), with Löwdin's projections of the states", "program": "dft", "known_error": "We haven't tested it with a U on an f shell, and without a U another choice of orbitals often changes a share by 10 to 60% of itself, and typically moves a centre by 0.1 eV, or by 0.3 for an early metal's d and 0.7 for a metal's p."}, "notes": ["The DFT code projects the states on free atoms' orbitals, made orthogonal by Löwdin's method, and our own script averages over energy, so counts and shares are approximate.", "A shell's centre is the mean energy of the middle 80% of its filled states, over all its element's atoms, and its marks are the means around their 10% and 90% points. Its count includes its share of the bonds, so a formally empty shell has one too.", "What a shell has below the lowest energy that is counted, as in the 2s bands of N, O and F, is left out, so its count can be short.", "Energies are from the valence-band top, and states are counted down to −12 eV. A shell may have gaps between its marks, so its centre is a mean and needn't be a level. Weight in a distant band can pull a mark far out, and the centre too.", "The U lowers the filled states of the shell that it acts on and raises the empty ones, so these figures depend on its size.", "In reality the 5f states of Pu are much changed by spin–orbit coupling and by correlation, which are left out, so their figures are only a rough guide.", "The shares of the highest filled and the lowest empty state are means over any states that are degenerate with them. Those within 0.3 eV can differ, since a flatter band nearby can outweigh that state.", "The rest of the states lies in shells that aren't named, such as most elements' outer s, or in no orbital, as between the atoms. Most metals' empty p shells aren't projected on, so their neighbours' counts and shares take in part of that weight.", "The empty d shells of Ra and Sr are projected on for the shares, and not for the counts.", "The d shells of Ra, Sr and Pu are wide enough to take in part of the neighbours' states, so their weight in the filled states can be too high.", "The remaining notes are on the crystal's structure and ground state.", "Nearly all the compounds of Ra from which the hull is built are copies of like elements' compounds, so a missing competing phase is likelier than usual.", "With spin–orbit coupling a gap in r²SCAN+U is usually too narrow, so it needn't be nearer the real one than the gap without.", "r²SCAN+U can choose the wrong magnetic order, or give one to a crystal that really has none."], "caution": "The crystal's structure or ground state is in some doubt; see the notes after the results.", "structure": {"cell": {"a": 6.354, "b": 6.28, "c": 10.879, "beta": 125.15}, "sites": [["Ra", "4e", 0.2545, 0.0151, 0.7509], ["Sr", "2a", 0, 0, 0], ["Pu", "2d", 0.5, 0, 0.5], ["O", "4e", 0.2043, 0.0117, 0.2723], ["O", "4e", 0.2863, 0.7089, 0.0335], ["O", "4e", 0.3303, 0.2494, 0.0375]], "relaxed_in": "r²SCAN+U (U = 1 eV on Pu)", "starting_structure": "a guess, made by putting other elements into another crystal's structure, with its cell estimated from like compounds, by learned potentials and a fit to DFT's volumes"}, "values": {"filled_shells": {"Pu 6d": {"electrons_per_atom": 1.7, "centre_eV": -3.44, "lower_mark_eV": -6.9, "upper_mark_eV": -3.0}, "Pu 5f": {"electrons_per_atom": 4.7, "centre_eV": -2.09, "lower_mark_eV": -3.0, "upper_mark_eV": -0.4}, "O 2p": {"electrons_per_atom": 4.9, "centre_eV": -2.36, "lower_mark_eV": -3.6, "upper_mark_eV": -1.2}}, "shares_within_0.3_eV_of_the_valence_band_top_percent": {"Pu 5f": 57, "O 2p": 36, "Ra 6d": 4, "Sr 4d": 1, "the rest": 2}, "shares_within_0.3_eV_of_the_conduction_band_bottom_percent": {"Pu 5f": 80, "O 2p": 15, "Ra 6d": 2, "Sr 4d": 1, "the rest": 2}, "shares_of_the_highest_filled_state_percent": {"Pu 5f": 53, "O 2p": 43, "Ra 6d": 1, "the rest": 3}, "shares_of_the_lowest_empty_state_percent": {"Pu 5f": 79, "O 2p": 14, "Ra 6d": 2, "Sr 4d": 2, "the rest": 2}}, "ground_state": {"method": "r²SCAN+U", "program": "dft", "energy_above_hull_meV_per_atom": 0, "magnetic_order": "antiferromagnetic"}, "notes_on_the_results": {"notes": ["The remaining notes are on the crystal's structure and ground state.", "The ground state's moments on plutonium are the spins alone, without the orbital moments that spin–orbit coupling brings. The real moments on plutonium, and their order, may be quite different, or they may vanish.", "The electrons with a U may settle in several states, and this is the lowest that a search found in this cell.", "The ground state's band edges weren't searched for again with spin–orbit coupling, so its gap with that may be too wide."]}, "run_times": {"this_property": ["r²SCAN+U single point with density of states, 2 runs (40 atoms, 36 k-points, 324-point k-mesh for the density of states, spin-polarised): 7.0 to 8.4 min each on 16 vCPUs (Intel Xeon).", "Of these, the runs added for the analysis of the shells (methods run: r²SCAN+U) used 1.9 vCPU-hours.", "Of these, the runs added for the analysis of the band edges (methods run: r²SCAN+U) used 2.2 vCPU-hours.", "A calculation may also rest on runs that weren't added for it."]}}